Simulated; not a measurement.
{"formula": "BaAg2NiF6", "space_group": "P2_1/c", "property": "magnetic ground state among collinear orders", "method": {"name": "r²SCAN+U (U = 2.4 eV on Ni)", "program": "dft", "known_error": "On oxides and halides with a U in our tests, it told rightly whether a magnet has a net moment or is an antiferromagnet in 158 of 184, missed measured ordered moments by 0.3 μB on average, and gave an order to 10 of 11 that really have none. Its competing phases and elements may have used any of our builds. Put on one zero, their energies agreed within 0.13 meV per atom in nine of ten, but about one magnetic run in fifty ended in another state."}, "notes": ["The moments are spins alone, and a site's is that within a sphere whose radius is about 0.4 of its atom's shortest bond.", "In our tests on five chlorides and bromides, the gap in r²SCAN with a U was up to 1.5 eV too narrow. We have tested no fluoride, whose gap may be several eV too narrow."], "caution": "Some of these results are doubtful; see the notes after them.", "values": {"magnetic_order": "ferromagnetic", "kind_of_order_is_decided_in_this_method": false, "net_moment_μB_per_formula_unit": 2.0, "magnetisation_T": 0.15, "site_moments_μB": {"Ni": 1.74}, "list_of_orders": [{"order": "spins opposed in all of the Ni–Ni pairs at 5.85 Å, none at 5.93 Å and none at 6.13 Å", "energy_meV_per_magnetic_atom": -0.1}, {"order": "spins opposed in all of the Ni–Ni pairs at 5.85 Å, half at 5.93 Å and none at 6.13 Å", "energy_meV_per_magnetic_atom": -0.1}, {"order": "spins opposed in all of the Ni–Ni pairs at 5.85 Å, all at 5.93 Å and none at 6.13 Å", "energy_meV_per_magnetic_atom": -0.1}, {"order": "spins opposed in none of the Ni–Ni pairs at 5.85 Å, half at 5.93 Å and all at 6.13 Å", "energy_meV_per_magnetic_atom": -0.1}, {"order": "parallel spins", "energy_meV_per_magnetic_atom": 0}]}, "structure": {"cell": {"a": 5.847, "b": 6.128, "c": 10.158, "beta": 123.03}, "sites": [["Ag", "4e", 0.2766, 0.0671, 0.7528], ["Ba", "2a", 0, 0, 0], ["Ni", "2d", 0.5, 0, 0.5], ["F", "4e", 0.1511, 0.0819, 0.2907], ["F", "4e", 0.2903, 0.6601, 0.0697], ["F", "4e", 0.4413, 0.2234, 0.0861]], "relaxed_in": "r²SCAN+U (U = 2.4 eV on Ni)", "starting_structure": "a calculated one from the Alexandria database"}, "ground_state": {"method": "r²SCAN+U", "program": "dft", "energy_above_hull_meV_per_atom": 77}, "notes_on_the_results": {"notes": ["By their coarse meshes of k-points, the list's energies can be several meV off.", "The lowest orders that were compared lie within 1 meV per magnetic atom of each other, so in this method the crystal would order only below about 10 K, if at all, unless other pairs of spins couple more strongly.", "The magnetic order is undecided, since the lowest states are too close to rank with confidence. One of them has opposed spins and no net moment, and the values are for another.", "This is the lowest state found from nine collinear starts. The list's distances and energies, per Ni, are from rougher runs with fewer k-points, on the structure relaxed from parallel spins. The differences below zero are too small for those runs to tell, and the lowest had no final run. The list leaves out further states, from 0.0 up."]}}